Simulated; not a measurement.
{"formula": "PdGeS3", "space_group": "C2/m", "property": "band gap", "method": {"name": "HSE06, without phonons or spin–orbit coupling, but for the values that name the coupling", "program": "dft", "known_error": "In our tests on nine compounds of Pd, Pt or Ir without moments, none an oxide, fluoride or chloride, HSE06 missed the measured gap by 0.3 eV on average, either way."}, "notes": ["HSE06's band edges were sought on its k-mesh, at points where the ground state's bands lie at or near their edges, and where its own levels pointed to a narrower gap. So a place that symmetry doesn't fix is usually taken from those bands, and is only rough.", "Coordinates of k are in the reciprocal axes of the conventional cell."], "structure": {"cell": {"a": 14.185, "b": 3.462, "c": 9.102, "beta": 106.76}, "sites": [["Pd", "4i", 0.1137, 0, 0.4724], ["Ge", "4i", 0.4145, 0, 0.1917], ["S", "4i", 0.1289, 0, 0.9679], ["S", "4i", 0.3227, 0, 0.3543], ["S", "4i", 0.4221, 0, 0.7073]], "relaxed_in": "r²SCAN+rVV10", "starting_structure": "a calculated one from the Materials Project"}, "values": {"band_gap_eV": 2.22, "gap_type": "indirect", "valence_top_at": "zone-boundary point k = (0, 0, 0.5)", "conduction_bottom_at": "near k = (0.08, 0.23, 0.48)", "least_direct_gap_eV": 2.53, "least_direct_gap_at": "near k = (0.08, 0.2, −0.51)", "band_gap_with_spin_orbit_eV": 2.21}, "ground_state": {"method": "r²SCAN+rVV10", "program": "dft", "energy_above_hull_meV_per_atom": 0, "band_gap_eV": 1.33, "magnetic_order": "none"}, "notes_on_the_results": {"notes": ["The gap with spin–orbit coupling is HSE06's, less the 0.01 eV that the coupling takes from the gap in r²SCAN on this structure."]}, "run_times": {"this_property": ["HSE06 single point with band energies (10 atoms, 81 k-points, bands at 5 k-points): 2.6 min on 16 vCPUs (Intel Xeon).", "r²SCAN single point, 2 runs (10 atoms): 5 s (60 k-points) and 21 s (225 k-points) on 4 vCPUs.", "r²SCAN single point with band energies (10 atoms, 60 k-points, bands at 104 k-points): 9 s on 16 vCPUs (AMD EPYC).", "r²SCAN single point with band energies, 2 runs (10 atoms, 60 k-points): 9 s (bands at 52 k-points) and 17 s (bands at 56 k-points) on 4 vCPUs.", "r²SCAN+SOC single point with band energies (10 atoms, 60 k-points, with a search for the band edges): 5.7 min on 16 vCPUs (Intel Xeon).", "Together these used 2.3 vCPU-hours.", "Of these, the runs added for a study of the band edges with spin–orbit coupling used 97 vCPU-minutes."]}}